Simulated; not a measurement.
{"material": "amorphous SiO₂/largely crystalline HfO₂ with an oxide layer of 75% Li and 25% Ba", "family": "dipole layers between amorphous silica and largely crystalline hafnia", "design": {"dopant": "Li", "codopant": "Ba", "share": 25}, "added_cations_1e14_per_cm2": {"Ba": 1.81, "Li": 5.44}, "method": "Learned potentials made this structure. NEP89 quenched the two films, and PET-MAD relaxed them, and then, with every mass set to 25 u, melted the middle of the stack at 5000 K, held it at 3200 K for 4.5 ps, cooled it to 1400 K in 9 ps and then to 100 K, and relaxed it. r²SCAN at 500 eV (PAW, Γ point, dipole correction) then relaxed it for up to 12 steps, towards 0.12 eV/Å. Atoms tagged 0 stayed where the potentials put them, and those tagged 2 moved as one body. The undoped stacks' and crystalline oxides' values were calculated beforehand in the DFT code, with the same PAW files. A threshold shift is the vacuum step of a blank, which is the same stack with a layer of HfO₂, less this stack's.", "check_against_measurements": "This method missed its check: for six elements, differences between mean shifts were 0.32 V off, where 0.25 was allowed and predicting no change gives 0.44. That supports a large change's direction, and not its size. The other quantities are unchecked. No measured shift was compared for Ba. No measured shift was compared for Li.", "limits": "There is no silicon channel, gate metal or fixed charge, and the layer was put at the interface by hand. The potentials have no explicit long-range electrostatics. PET-MAD's energies favour large dipoles more than r²SCAN's do, so it probably exaggerates differences between layers. The slab's free faces can set its gap. The melt's height is fixed by an assumed volume for each oxide, which the added thickness mostly repeats.", "note": "This is one small glass. Its step scatters from glass to glass by 0.6 to 1.2 V, depending on the layer, so only the mean of many is a prediction. A state's shares are as the DFT code divides it among the atoms, and another division would give other shares.", "zero_of_the_shifts": "The blank only adds HfO₂ to HfO₂, which should shift nothing, yet its vacuum step lies 0.26 ± 0.05 V from that of the stack with no layer, for an unknown cause. So the zero of these shifts is unsure by about that much, and those from the blank were mostly more negative than the measured ones.", "threshold_shift_of_all_cells_V": {"mean": -1.077, "standard_error": 0.077, "cells": 126, "mean_from_the_stack_with_no_layer": -0.805}, "r2SCAN": {"vacuum_step_hafnia_less_silica_eV": 1.452, "slab_gap_eV": 2.753, "highest_filled_state_shares": {"Si": 0.0, "O": 0.95, "Hf": 0.04, "Li": 0.0, "Ba": 0.0}, "lowest_empty_state_shares": {"Si": 0.26, "O": 0.68, "Hf": 0.0, "Li": 0.05, "Ba": 0.0}, "threshold_shift_V": -2.856, "largest_force_left_eV_per_angstrom": 0.104, "dopants": {"Ba": {"effective_coordination_number": 6.06, "oxygen_bond_angstrom": 2.672, "share_of_its_oxygens_on_Si": 0.18, "share_of_its_oxygens_on_Hf": 0.91}, "Li": {"effective_coordination_number": 2.92, "oxygen_bond_angstrom": 1.973, "share_of_its_oxygens_on_Si": 0.5, "share_of_its_oxygens_on_Hf": 0.5}}, "Si_O_Si_bridges": 47, "oxygens_on_one_Si": 3, "O_O_bonds": 0}, "structure_from_the_learned_potentials": {"cell_angstrom": [10.5, 10.5, 28.0], "elements": "Si O Si O O Si Si O Si O O O O Si O Si O O O O Si O Si O O Si Si Si O O O O Si O O Si O O O Si O O O Si O Si O O O O O O O Si Si O O O O O O O Si Si Si O Si O O Si O O O Hf O O O Hf Hf O Hf O O O O O O O O O O Hf O O O Hf O O O Hf O O O O O Hf O O O Hf O Hf O Hf Hf O Hf O O O O O Hf Hf O Hf Hf O O O Hf O Hf Hf O O Hf O O O Hf O Hf Hf Li O O Li Li Li Ba Li O Ba O Li O", "tags": "0000110001101111111110100001111010101101010011010100110011100000000011001221112122121221222111111121221122212212212212111222111122122112212221111111111111111", "positions_angstrom": [[4.75, 7.036, 8.681], [2.42, 5.132, 5.935], [0.911, 1.338, 6.2], [9.968, 1.146, 5.431], [8.424, 0.507, 11.944], [7.25, 5.626, 9.459], [4.015, 5.354, 6.313], [6.361, 6.863, 8.891], [9.177, 10.267, 5.864], [1.473, 8.911, 9.94], [5.867, 1.321, 11.952], [8.077, 5.046, 8.034], [10.219, 3.359, 14.13], [4.516, 0.836, 11.229], [6.042, 5.093, 10.566], [1.082, 8.611, 11.514], [2.934, 4.093, 10.198], [0.174, 7.288, 11.838], [4.504, 1.036, 9.562], [2.506, 8.187, 12.208], [1.804, 4.928, 9.323], [4.184, 5.686, 7.922], [4.011, 8.137, 11.542], [8.884, 2.545, 8.146], [4.571, 6.675, 5.525], [6.017, 2.934, 6.288], [1.333, 4.062, 6.529], [7.356, 1.595, 11.285], [4.93, 7.036, 12.312], [6.598, 5.245, 13.294], [4.361, 9.751, 11.563], [9.097, 10.41, 7.504], [0.118, 3.583, 12.584], [2.568, 8.235, 5.544], [3.359, 1.934, 11.656], [8.727, 3.839, 7.172], [0.399, 9.973, 12.069], [7.085, 1.089, 9.719], [7.56, 3.459, 6.083], [9.99, 6.092, 10.802], [10.188, 4.301, 6.535], [7.915, 3.032, 11.403], [1.618, 2.688, 5.694], [0.97, 7.788, 8.897], [2.003, 6.479, 8.919], [9.962, 0.691, 11.482], [4.386, 8.223, 7.621], [0.107, 2.121, 11.873], [6.209, 0.022, 7.54], [9.961, 0.645, 9.87], [0.701, 8.116, 7.362], [10.209, 9.089, 5.344], [10.108, 7.176, 9.478], [3.099, 3.563, 11.749], [6.171, 10.5, 5.91], [0.667, 1.459, 7.8], [8.361, 5.928, 10.588], [4.266, 4.425, 12.463], [4.066, 7.566, 10.036], [5.818, 1.536, 5.448], [7.659, 10.104, 5.334], [1.819, 3.884, 8.05], [4.148, 8.184, 5.998], [5.887, 1.155, 8.649], [1.2, 8.951, 6.058], [4.926, 4.071, 5.895], [9.696, 1.158, 8.39], [5.078, 9.391, 5.408], [0.412, 4.865, 10.096], [5.555, 5.47, 12.132], [1.77, 10.483, 6.07], [5.759, 2.565, 7.858], [1.57, 7.794, 18.992], [4.429, 2.511, 22.242], [0.428, 9.515, 20.654], [6.82, 4.249, 18.861], [9.612, 4.28, 18.31], [5.495, 9.521, 18.488], [7.095, 7.761, 21.139], [9.752, 2.026, 16.583], [4.431, 6.01, 22.241], [3.286, 0.762, 22.664], [6.906, 9.563, 17.01], [5.728, 7.76, 22.611], [3.023, 7.704, 15.262], [0.431, 6.013, 20.653], [5.679, 9.514, 20.655], [1.595, 0.675, 19.025], [0.476, 4.261, 22.608], [8.205, 2.511, 20.85], [8.207, 6.012, 20.848], [2.918, 4.258, 17.405], [6.872, 7.77, 19.01], [9.889, 4.995, 12.234], [4.381, 0.767, 18.841], [5.614, 5.904, 18.406], [4.199, 9.78, 16.802], [4.429, 7.693, 18.427], [8.535, 4.262, 22.661], [0.182, 6.03, 18.471], [5.676, 2.512, 20.655], [3.287, 7.762, 22.663], [1.748, 3.908, 12.547], [6.779, 6.476, 16.774], [0.426, 2.51, 20.651], [9.68, 2.51, 22.238], [3.284, 4.262, 22.666], [1.765, 6.036, 17.136], [5.726, 4.26, 22.611], [9.683, 9.51, 22.242], [9.544, 0.813, 18.892], [9.68, 6.01, 22.238], [0.479, 0.762, 22.61], [5.568, 2.536, 18.508], [1.844, 4.262, 21.138], [2.957, 9.512, 20.851], [1.004, 2.4, 15.418], [5.679, 6.011, 20.654], [9.598, 6.49, 16.656], [4.328, 4.231, 18.838], [1.558, 4.312, 19.04], [8.537, 0.763, 22.666], [4.431, 9.512, 22.24], [7.094, 0.762, 21.14], [4.398, 5.479, 16.625], [0.25, 9.495, 18.572], [8.199, 7.842, 17.392], [6.895, 0.756, 19.009], [2.954, 2.512, 20.853], [2.958, 6.01, 20.851], [2.894, 0.75, 17.426], [5.727, 0.763, 22.613], [1.843, 0.761, 21.136], [2.842, 7.835, 17.214], [2.261, 3.982, 15.345], [8.206, 9.512, 20.857], [1.846, 7.761, 21.137], [1.665, 9.497, 17.085], [8.537, 7.759, 22.665], [0.478, 7.763, 22.609], [7.093, 4.261, 21.137], [9.549, 7.751, 18.899], [8.213, 0.692, 17.388], [0.079, 2.592, 18.611], [7.99, 4.634, 12.16], [1.642, 2.528, 17.333], [6.8, 2.086, 16.803], [5.352, 1.147, 15.995], [5.203, 6.81, 15.553], [4.075, 4.321, 14.861], [8.107, 4.314, 16.049], [2.989, 2.41, 8.979], [9.394, 9.526, 16.991], [1.071, 6.255, 14.549], [4.155, 2.441, 16.919], [2.793, 9.591, 15.079], [2.228, 0.91, 15.273]]}, "structure_after_r2SCAN": {"cell_angstrom": [10.5, 10.5, 28.0], "elements": "Si O Si O O Si Si O Si O O O O Si O Si O O O O Si O Si O O Si Si Si O O O O Si O O Si O O O Si O O O Si O Si O O O O O O O Si Si O O O O O O O Si Si Si O Si O O Si O O O Hf O O O Hf Hf O Hf O O O O O O O O O O Hf O O O Hf O O O Hf O O O O O Hf O O O Hf O Hf O Hf Hf O Hf O O O O O Hf Hf O Hf Hf O O O Hf O Hf Hf O O Hf O O O Hf O Hf Hf Li O O Li Li Li Ba Li O Ba O Li O", "tags": "0000110001101111111110100001111010101101010011010100110011100000000011001221112122121221222111111121221122212212212212111222111122122112212221111111111111111", "positions_angstrom": [[4.75, 7.036, 8.681], [2.42, 5.132, 5.935], [0.911, 1.338, 6.2], [9.968, 1.146, 5.431], [8.453, 0.559, 11.952], [7.287, 5.646, 9.465], [4.015, 5.354, 6.313], [6.361, 6.863, 8.891], [9.177, 10.267, 5.864], [1.464, 8.911, 9.937], [5.89, 1.3, 11.944], [8.077, 5.046, 8.034], [10.684, 3.227, 14.147], [4.533, 0.85, 11.223], [6.095, 5.107, 10.546], [1.09, 8.597, 11.521], [3.038, 4.145, 10.116], [0.208, 7.259, 11.824], [4.51, 1.036, 9.544], [2.53, 8.174, 12.18], [1.837, 4.943, 9.309], [4.184, 5.686, 7.922], [4.029, 8.163, 11.516], [8.884, 2.545, 8.146], [4.571, 6.675, 5.525], [6.017, 2.934, 6.288], [1.333, 4.062, 6.529], [7.364, 1.61, 11.278], [5.032, 7.105, 12.212], [6.596, 5.324, 13.308], [4.352, 9.773, 11.511], [9.097, 10.41, 7.504], [0.266, 3.563, 12.591], [2.568, 8.235, 5.544], [3.412, 1.994, 11.604], [8.727, 3.839, 7.172], [0.402, 9.97, 12.052], [7.091, 1.095, 9.709], [7.56, 3.459, 6.083], [10.03, 6.061, 10.824], [10.188, 4.301, 6.535], [7.871, 3.065, 11.384], [1.618, 2.688, 5.694], [0.97, 7.788, 8.897], [2.013, 6.487, 8.88], [9.99, 0.709, 11.472], [4.386, 8.223, 7.621], [0.163, 2.14, 11.793], [6.209, 0.022, 7.54], [9.943, 0.624, 9.859], [0.701, 8.116, 7.362], [10.209, 9.089, 5.344], [10.122, 7.144, 9.469], [3.204, 3.625, 11.676], [6.171, 10.5, 5.91], [0.667, 1.459, 7.8], [8.4, 5.925, 10.599], [4.359, 4.488, 12.376], [4.037, 7.577, 10.008], [5.818, 1.536, 5.448], [7.659, 10.104, 5.334], [1.819, 3.884, 8.05], [4.148, 8.184, 5.998], [5.887, 1.155, 8.649], [1.2, 8.951, 6.058], [4.926, 4.071, 5.895], [9.696, 1.158, 8.39], [5.078, 9.391, 5.408], [0.454, 4.857, 10.089], [5.615, 5.548, 12.086], [1.77, 10.483, 6.07], [5.759, 2.565, 7.858], [2.452, 7.488, 18.757], [5.299, 2.191, 22.04], [1.298, 9.195, 20.452], [7.656, 3.923, 18.63], [10.493, 3.942, 18.19], [6.323, 9.198, 18.296], [7.964, 7.441, 20.938], [10.543, 1.687, 16.425], [5.301, 5.69, 22.039], [4.155, 0.442, 22.462], [7.745, 9.213, 16.832], [6.598, 7.44, 22.41], [3.533, 7.48, 14.996], [1.3, 5.693, 20.452], [6.549, 9.194, 20.454], [2.443, 0.396, 18.805], [1.346, 3.941, 22.407], [9.074, 2.191, 20.649], [9.077, 5.692, 20.647], [3.748, 3.949, 17.162], [7.717, 7.438, 18.819], [9.928, 4.92, 12.253], [5.201, 0.457, 18.632], [6.425, 5.619, 18.212], [5.018, 9.442, 16.627], [5.267, 7.382, 18.245], [9.405, 3.942, 22.46], [1.049, 5.707, 18.314], [6.546, 2.192, 20.453], [4.157, 7.442, 22.461], [1.839, 4.008, 12.383], [7.634, 6.136, 16.596], [1.295, 2.19, 20.449], [10.55, 2.19, 22.037], [4.154, 3.942, 22.465], [2.574, 5.712, 16.938], [6.596, 3.94, 22.41], [10.553, 9.19, 22.04], [10.388, 0.459, 18.709], [10.55, 5.69, 22.037], [1.348, 0.442, 22.409], [6.392, 2.208, 18.311], [2.714, 3.942, 20.936], [3.827, 9.192, 20.65], [1.731, 2.152, 15.21], [6.549, 5.691, 20.452], [10.424, 6.149, 16.517], [5.171, 3.934, 18.577], [2.446, 3.975, 18.824], [9.407, 0.443, 22.464], [5.301, 9.192, 22.039], [7.964, 0.442, 20.939], [5.149, 5.304, 16.396], [1.105, 9.17, 18.374], [9.046, 7.516, 17.24], [7.731, 0.432, 18.816], [3.824, 2.192, 20.651], [3.828, 5.69, 20.65], [3.731, 0.443, 17.211], [6.597, 0.443, 22.411], [2.713, 0.441, 20.935], [3.699, 7.507, 16.962], [2.994, 3.713, 15.057], [9.076, 9.192, 20.656], [2.715, 7.441, 20.936], [2.49, 9.205, 16.861], [9.406, 7.439, 22.464], [1.348, 7.443, 22.408], [7.963, 3.941, 20.936], [10.412, 7.44, 18.728], [9.045, 0.342, 17.214], [0.948, 2.227, 18.434], [8.042, 4.616, 12.246], [2.454, 2.225, 17.072], [7.602, 1.711, 16.619], [6.166, 0.834, 15.772], [6.368, 6.226, 15.2], [4.724, 4.403, 14.551], [8.934, 3.925, 16.143], [3.06, 2.463, 9.001], [10.242, 9.18, 16.785], [1.614, 6.037, 14.512], [4.965, 2.124, 16.698], [3.065, 9.289, 14.936], [2.884, 0.644, 14.962]]}, "run_times": ["melt and quench of 2 cells with the learned potential PET-MAD, 64 runs (157 atoms): 1,957 to 4,808 s each on 4 vCPUs (AMD EPYC, Intel Xeon).", "r²SCAN relaxation, 126 runs (157 atoms): 85 to 944 s each on 16 vCPUs (AMD EPYC, Intel Xeon).", "HSE06 single point, 4 runs (157 atoms): 383 to 562 s each on 16 vCPUs (AMD EPYC)."]}